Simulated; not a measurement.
{"formula": "La2Pt8Ge", "space_group": "Amm2", "property": "plasma frequency and Fermi velocity", "method": {"name": "r²SCAN", "program": "The DFT code and BoltzTraP2 26.3.1", "known_error": "In our tests on 28 metals, its plasma frequencies missed the measured ones by 13% in the median and were mostly too high, most of all in the magnets Fe and FeSn, at 1.7 and 2.6 times the measured."}, "notes": ["BoltzTraP2 interpolated the bands from 1187 irreducible k-points. The sums over the Fermi surface are at 300 K, without spin–orbit coupling. The plasma frequency is Drude's, unscreened. All electrons are taken to have one mean free path λ, which isn't calculated. Correlations that make electrons heavier are left out."], "values": {"plasma_frequency_eV": 3.83, "rms_fermi_velocity_1e5_m_per_s": 5.06, "resistivity_times_mean_free_path_1e-16_ohm_m2": 17.8, "lowest_plasma_frequency_eV": 3.09, "highest_plasma_frequency_eV": 4.57, "resistivity_times_mean_free_path_along_best_axis_1e-16_ohm_m2": 12.6, "resistivity_times_mean_free_path_along_worst_axis_1e-16_ohm_m2": 26.4}, "structure": {"cell": {"a": 4.29, "b": 17.782, "c": 5.49}, "sites": [["La", "4d", 0, 0.1242, 0], ["Pt", "2a", 0, 0, 0.4908], ["Pt", "2b", 0.5, 0, 0.1536], ["Pt", "4d", 0, 0.202, 0.4955], ["Pt", "4e", 0.5, 0.1134, 0.4918], ["Pt", "4e", 0.5, 0.25, 0.2432], ["Ge", "2b", 0.5, 0, 0.729]], "relaxed_in": "r²SCAN", "starting_structure": "a calculated one from the Open Quantum Materials Database"}, "ground_state": {"method": "r²SCAN", "program": "dft", "energy_above_hull_meV_per_atom": 0, "magnetic_order": "none"}, "notes_on_the_results": {"notes": ["The plasma frequency is 4.57 eV along a, 3.68 along c and 3.09 along b, with a root mean square of 3.83. On their own k-mesh, these sums have 0.42 states per eV and atom at the Fermi level.", "The resistivity times λ is 12.6 × 10⁻¹⁶ Ω m² along a, 19.6 along c and 26.4 along b, with a harmonic mean of 17.8."]}, "run_times": {"this_property": ["r²SCAN single point with band energies, 8 runs (11 atoms, 240 k-points): from 14 s (bands at 79 k-points) to 50 s (bands at 594 k-points) on 16 vCPUs (AMD EPYC), summing to 4.5 min.", "BoltzTraP2, band interpolation and Boltzmann transport, 4 runs (11 atoms): from 4 s (6 bands, 182 irreducible k-points) to 9 s (6 bands, 1,187 irreducible k-points) on 4 vCPUs, summing to 24 s.", "Together these used 73 vCPU-minutes."]}}